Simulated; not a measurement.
{"material": "P6₃/mmc Nb₂AlC(0001) on I4/mmm HfH₂(101)", "family": "joints between two conductors", "design": {"substrate": "HfH2", "film": "Nb2AlC", "fit": 1}, "method": "One abrupt interface between two stoichiometric slabs in vacuum, at 0 K, with the film strained to the substrate. Indices are on the axes of each space group's standard setting. Each crystal was relaxed beforehand in r²SCAN+rVV10 in VASP. The learned potential PET-MAD ranked its faces and endings, and with D3 chose the arrangement, and but for magnetic metals and some other magnets set the film's thinning and inner displacements and each slab's far face, which DFT holds as they are. r²SCAN+rVV10 in our DFT code (PAW, 480 eV, dipole correction) relaxed up to 6 Å on each side of the interface, and the same atoms of each slab alone, for up to three pairs of endings. The values are those of the pair with the highest work of separation less the cost of its two cuts, which is the potential's less what the bare slabs gain in DFT.", "check_against_measurements": {"summary": "The works were compared with published values for 30 pairs. The 6 pairs of solid elements, whose values rest on estimated surface energies, were 0.27 J/m² off (root mean square), but the 24 of a metal on a carbide, nitride or boride, mostly measured as liquid drops and then raised by 28% (the median by which the solid metals' calculated surface energies exceed their liquids' measured surface tensions), were 1.3 J/m² too high on average, and their differences hardly beat predicting none (1.15 against 1.26 J/m²). The work functions of 41 faces, nearly all of elements, were 0.31 eV off, and 0.11 eV too low on average. Works between other compounds, and the distance, are unchecked. About a fifth of the library was added after this comparison: most of its magnets, ordered alloys and semimetals, every crystal of over 24 atoms, and those with Pr, Nd or a noble gas.", "properties": {"work of separation": {"bar": "missed, with an error in a change of 1.18 J/m², against a bar of 0.45 and 1.44 for predicting no change", "least_change_taken_as_resolved": "1.45 J/m²"}, "contact potential": {"bar": "missed, with an error in a change of 0.41 eV, against a bar of 0.30 and 0.82 for predicting no change", "least_change_taken_as_resolved": "0.45 eV"}}}, "warnings": ["Nothing tests how far the two crystals would react in time, or whether this interface could be grown. Other faces, endings or oxygen contents can give very different values."], "substrate": {"formula": "HfH2", "space_group": "I4/mmm", "lattice_lengths_A": [3.45, 3.45, 4.309], "face": "(101)", "cells_in_the_ending": 1, "outer_planes_before_relaxing": "H, Hf at 0.7 Å, H at 1.3 Å, H at 2.7 Å", "on_the_relaxed_bare_face": "each element's outermost atom lies at a depth of 0.0 Å for H and 0.9 Å for Hf", "bare_work_function_eV": 3.8}, "film": {"formula": "Nb2AlC", "space_group": "P6_3/mmc", "lattice_lengths_A": [3.097, 3.097, 13.922], "face": "(0001)", "cells_in_the_ending": 1, "outer_planes_before_relaxing": "Nb, C at 1.3 Å, Nb at 2.5 Å", "on_the_relaxed_bare_face": "each element's outermost atom lies at a depth of 0.0 Å for Nb, 1.2 Å for C and 4.8 Å for Al", "note": "The lattice lengths are the unstrained crystal's, and the bare levels the strained film's.", "bare_work_function_eV": 4.91}, "fit": "12 cells of Nb₂AlC(0001) on 10 of HfH₂(101), with [1-210] along [15-1], in 95.2 Å² and 216 atoms; the film is strained by −0.6% and −3.9% in the plane and +1.8% along its normal", "values": {"work_of_separation_J_per_m2": 3.84, "shortest_distance_across_A": 1.97, "contact_potential_eV": 1.11}, "standard_errors": {}, "definitions": {"work_of_separation_J_per_m2": "The energy to part the interface into two relaxed slabs, with the film still strained.", "shortest_distance_across_A": "The shortest distance between an atom of the substrate and one of the film.", "contact_potential_eV": "The film's work function less the substrate's, on the bare faces that join."}, "search": ["the learned potential PET-MAD, with D3's dispersion, relaxed 32 placings of 2 pairs of endings, and has a work of separation of 4.00 J/m² for this one", "HfH₂ ends, before relaxing and in one cell of its face, in H, Hf at 0.7 Å, H at 1.3 Å, H at 2.7 Å", "Nb₂AlC ends, before relaxing and in one cell of its face, in Nb, C at 1.3 Å, Nb at 2.5 Å"], "other_endings": ["in the same DFT with Nb₂AlC ending in Al, Nb at 2.2 Å, which ranks 1.52 J/m² behind: contact potential +0.44 eV and work of separation 2.36 J/m², with a bare work function of 4.24 eV for Nb₂AlC and Al–H nearest across (its joined cell's furthest atom, of Al, moved 0.42 Å)"], "bonding": "shortest distance across 1.97 Å (Nb–H, the film's atom first); contacts within 1.17 times their covalent radii and 0.7 Å of both atoms' shortest: Nb–H 10.5 per nm² at 1.97–2.15 Å, Nb–Hf 4.2 per nm² at 2.79–3.32 Å", "structure": {"cell_A": [[-6.912, -5.851, 0.0], [9.363, -5.851, 0.0], [0.0, 0.0, 38.4]], "symbols": "H Hf H H Hf H H Hf H H Hf H H Hf H H Hf H H Hf H H Hf H H Hf H H Hf H H Hf H H Hf H H Hf H H Hf H H Hf H H Hf H H Hf H H Hf H H Hf H H Hf H H Hf H H Hf H H Hf H H Hf H H Hf H H Hf H H Hf H H Hf H H Hf H H Hf H H Hf H H Hf H H Hf H H Hf H H Hf H H Hf H H Hf H H Hf H H Hf H H Hf H Al Nb C Nb Al Nb C Nb Al Nb C Nb Al Nb C Nb Al Nb C Nb Al Nb C Nb Al Nb C Nb Al Nb C Nb Al Nb C Nb Al Nb C Nb Al Nb C Nb Al Nb C Nb Al Nb C Nb Al Nb C Nb Al Nb C Nb Al Nb C Nb Al Nb C Nb Al Nb C Nb Al Nb C Nb Al Nb C Nb Al Nb C Nb Al Nb C Nb Al Nb C Nb Al Nb C Nb", "substrate_atoms": 120, "positions_from_the_learned_potential_A": [[-2.67, -4.44, 7.43], [5.1, -9.29, 8.24], [-1.23, -5.34, 8.92], [4.86, -9.15, 10.25], [-1.45, -5.2, 10.99], [-3.07, -4.19, 11.66], [-1.61, -5.1, 13.01], [-3.23, -4.07, 13.68], [4.52, -8.9, 14.37], [-3.36, -3.91, 15.7], [-3.56, -5.85, 16.42], [-1.94, -4.88, 17.11], [2.01, -7.36, 7.43], [0.41, -6.37, 8.24], [3.45, -8.27, 8.92], [0.18, -6.22, 10.25], [3.24, -8.13, 10.99], [1.61, -7.11, 11.66], [3.08, -8.01, 13.01], [1.45, -7.02, 13.7], [-0.18, -6.02, 14.36], [1.25, -7.02, 15.76], [1.02, -8.98, 16.48], [2.88, -7.65, 17.39], [0.59, -4.44, 7.43], [-1.01, -3.44, 8.24], [2.02, -5.34, 8.92], [-1.24, -3.3, 10.25], [1.81, -5.2, 10.99], [0.19, -4.19, 11.66], [1.64, -5.11, 13.0], [0.03, -4.1, 13.68], [-1.57, -3.08, 14.36], [-0.07, -4.09, 15.71], [-0.44, -6.05, 16.41], [1.16, -5.11, 17.23], [-0.84, -1.51, 7.43], [6.92, -6.37, 8.24], [0.6, -2.41, 8.92], [6.69, -6.22, 10.25], [0.38, -2.28, 10.99], [-1.24, -1.26, 11.66], [0.22, -2.19, 13.01], [7.98, -7.01, 13.68], [6.37, -6.0, 14.37], [8.01, -6.96, 15.72], [-1.62, -3.02, 16.41], [-0.0, -2.11, 17.23], [5.27, -7.36, 7.43], [3.67, -6.37, 8.24], [-2.66, -2.41, 8.92], [3.44, -6.22, 10.25], [6.49, -8.13, 10.99], [4.87, -7.11, 11.66], [6.34, -8.01, 13.01], [4.71, -6.99, 13.68], [3.09, -6.0, 14.36], [4.62, -6.75, 15.71], [4.39, -8.61, 16.42], [6.19, -7.83, 17.13], [3.84, -4.44, 7.43], [2.24, -3.44, 8.24], [5.28, -5.34, 8.92], [2.01, -3.3, 10.25], [5.06, -5.2, 10.99], [3.44, -4.19, 11.66], [4.91, -5.09, 13.01], [3.27, -4.09, 13.66], [1.66, -3.09, 14.36], [3.12, -4.03, 15.65], [2.86, -5.86, 16.44], [4.85, -4.95, 17.34], [-4.5, -7.36, 7.43], [0.82, -0.52, 8.24], [3.85, -2.41, 8.92], [0.58, -0.37, 10.25], [3.64, -2.28, 10.99], [2.01, -1.26, 11.66], [3.47, -2.18, 13.0], [1.86, -1.16, 13.67], [-6.66, -6.0, 14.36], [-5.09, -6.98, 15.68], [1.58, -3.03, 16.46], [-3.83, -7.71, 17.31], [3.44, -10.29, 7.43], [1.84, -9.29, 8.24], [-4.49, -5.34, 8.92], [1.61, -9.15, 10.25], [-4.7, -5.2, 10.99], [3.04, -10.04, 11.66], [-4.86, -5.09, 13.0], [2.89, -9.92, 13.69], [1.28, -8.93, 14.38], [2.77, -9.78, 15.75], [-6.58, -5.91, 16.43], [-5.08, -4.63, 17.17], [0.19, -10.29, 7.43], [5.5, -3.44, 8.24], [8.53, -5.34, 8.92], [5.27, -3.3, 10.25], [8.32, -5.2, 10.99], [6.7, -4.19, 11.66], [1.26, -10.95, 13.01], [-0.37, -9.93, 13.68], [4.91, -3.09, 14.35], [6.36, -4.06, 15.7], [6.37, -5.96, 16.45], [8.08, -5.1, 17.3], [-1.24, -7.36, 7.43], [-2.84, -6.37, 8.24], [0.19, -8.27, 8.92], [-3.07, -6.22, 10.25], [-0.02, -8.13, 10.99], [-1.64, -7.11, 11.66], [-0.18, -8.03, 13.01], [-1.82, -7.02, 13.67], [-3.42, -6.0, 14.35], [-2.06, -7.0, 15.67], [4.7, -3.09, 16.44], [-0.69, -7.9, 17.24], [-1.65, -3.19, 30.97], [6.54, -7.74, 28.72], [-3.4, -3.53, 27.45], [-1.66, -3.21, 26.17], [6.52, -7.77, 23.91], [-1.67, -3.22, 21.62], [-3.41, -3.55, 20.32], [6.48, -7.75, 19.08], [1.27, -4.16, 30.97], [0.09, -2.87, 28.72], [-0.48, -4.5, 27.45], [1.26, -4.18, 26.17], [0.07, -2.89, 23.91], [1.25, -4.18, 21.65], [-0.46, -4.49, 20.34], [0.05, -2.82, 19.1], [4.19, -5.14, 30.97], [3.01, -3.84, 28.72], [2.44, -5.48, 27.45], [4.17, -5.16, 26.17], [2.99, -3.87, 23.91], [4.19, -5.16, 21.65], [2.48, -5.48, 20.39], [3.03, -3.85, 19.14], [7.1, -6.11, 30.97], [5.92, -4.82, 28.72], [5.35, -6.45, 27.45], [7.09, -6.13, 26.17], [5.9, -4.84, 23.91], [7.08, -6.13, 21.65], [5.36, -6.43, 20.36], [5.87, -4.75, 19.09], [0.66, -1.24, 30.97], [8.84, -5.79, 28.72], [-1.09, -1.58, 27.45], [0.64, -1.26, 26.17], [8.82, -5.82, 23.91], [0.63, -1.27, 21.64], [-1.13, -1.57, 20.37], [8.73, -5.75, 19.14], [-3.34, -8.06, 30.97], [-4.52, -6.77, 28.72], [1.83, -2.55, 27.45], [3.56, -2.23, 26.17], [-4.54, -6.79, 23.91], [-3.35, -8.07, 21.64], [1.82, -2.57, 20.38], [-4.54, -6.84, 19.06], [-0.42, -9.04, 30.97], [-1.6, -7.74, 28.72], [4.74, -3.53, 27.45], [-0.44, -9.06, 26.17], [-1.62, -7.77, 23.91], [-0.44, -9.03, 21.68], [4.75, -3.49, 20.39], [-1.51, -7.7, 19.07], [2.5, -10.01, 30.97], [1.32, -8.72, 28.72], [0.75, -10.35, 27.45], [2.48, -10.04, 26.17], [1.3, -8.74, 23.91], [2.5, -10.05, 21.68], [0.72, -10.32, 20.41], [1.36, -8.69, 19.27], [-3.95, -5.14, 30.97], [4.23, -9.69, 28.72], [-5.7, -5.48, 27.45], [-3.96, -5.16, 26.17], [4.21, -9.72, 23.91], [-3.97, -5.18, 21.62], [-5.74, -5.52, 20.36], [4.23, -9.82, 19.07], [-1.03, -6.11, 30.97], [-2.21, -4.82, 28.72], [-2.78, -6.45, 27.45], [-1.05, -6.13, 26.17], [-2.23, -4.84, 23.91], [-1.04, -6.12, 21.63], [-2.79, -6.46, 20.33], [-2.18, -4.83, 19.07], [1.88, -7.09, 30.97], [0.7, -5.79, 28.72], [0.13, -7.43, 27.45], [1.87, -7.11, 26.17], [0.68, -5.82, 23.91], [1.89, -7.1, 21.68], [0.16, -7.39, 20.39], [0.78, -5.74, 19.09], [4.8, -8.06, 30.97], [3.62, -6.77, 28.72], [3.05, -8.4, 27.45], [4.78, -8.09, 26.17], [3.6, -6.79, 23.91], [4.8, -8.1, 21.64], [3.1, -8.44, 20.39], [3.65, -6.83, 19.1]], "relaxed_positions_A": [[-2.67, -4.44, 7.43], [5.1, -9.29, 8.24], [-1.23, -5.34, 8.92], [4.86, -9.15, 10.25], [-1.45, -5.2, 10.99], [-3.07, -4.19, 11.66], [-1.66, -5.08, 13.01], [-3.29, -4.04, 13.69], [4.47, -8.87, 14.38], [-3.43, -3.89, 15.72], [-3.65, -5.82, 16.42], [-2.01, -4.86, 17.1], [2.01, -7.36, 7.43], [0.41, -6.37, 8.24], [3.45, -8.27, 8.92], [0.18, -6.22, 10.25], [3.24, -8.13, 10.99], [1.61, -7.11, 11.66], [3.05, -7.99, 13.02], [1.41, -6.99, 13.73], [-0.22, -6.0, 14.38], [1.23, -6.94, 15.79], [0.99, -8.9, 16.55], [2.81, -7.64, 17.39], [0.59, -4.44, 7.43], [-1.01, -3.44, 8.24], [2.02, -5.34, 8.92], [-1.24, -3.3, 10.25], [1.81, -5.2, 10.99], [0.19, -4.19, 11.66], [1.6, -5.09, 13.02], [-0.04, -4.07, 13.7], [-1.63, -3.04, 14.38], [-0.13, -4.05, 15.73], [-0.49, -6.0, 16.42], [1.14, -5.08, 17.2], [-0.84, -1.51, 7.43], [6.92, -6.37, 8.24], [0.6, -2.41, 8.92], [6.69, -6.22, 10.25], [0.38, -2.28, 10.99], [-1.24, -1.26, 11.66], [0.17, -2.16, 13.02], [7.91, -6.97, 13.7], [6.32, -5.96, 14.39], [7.94, -6.92, 15.74], [-1.71, -2.99, 16.43], [-0.05, -2.09, 17.2], [5.27, -7.36, 7.43], [3.67, -6.37, 8.24], [-2.66, -2.41, 8.92], [3.44, -6.22, 10.25], [6.49, -8.13, 10.99], [4.87, -7.11, 11.66], [6.29, -7.99, 13.01], [4.66, -6.96, 13.71], [3.04, -5.96, 14.41], [4.58, -6.72, 15.74], [4.33, -8.59, 16.41], [6.12, -7.79, 17.12], [3.84, -4.44, 7.43], [2.24, -3.44, 8.24], [5.28, -5.34, 8.92], [2.01, -3.3, 10.25], [5.06, -5.2, 10.99], [3.44, -4.19, 11.66], [4.87, -5.06, 13.02], [3.21, -4.05, 13.69], [1.6, -3.06, 14.39], [3.09, -3.99, 15.67], [2.88, -5.79, 16.5], [4.76, -4.9, 17.27], [-4.5, -7.36, 7.43], [0.82, -0.52, 8.24], [3.85, -2.41, 8.92], [0.58, -0.37, 10.25], [3.64, -2.28, 10.99], [2.01, -1.26, 11.66], [3.42, -2.15, 13.01], [1.77, -1.12, 13.69], [-6.72, -5.97, 14.4], [-5.16, -6.99, 15.69], [1.53, -3.03, 16.49], [-3.83, -7.73, 17.28], [3.44, -10.29, 7.43], [1.84, -9.29, 8.24], [-4.49, -5.34, 8.92], [1.61, -9.15, 10.25], [-4.7, -5.2, 10.99], [3.04, -10.04, 11.66], [-4.91, -5.07, 13.01], [2.82, -9.89, 13.72], [1.22, -8.9, 14.42], [2.71, -9.77, 15.78], [-6.64, -5.91, 16.48], [-5.14, -4.62, 17.15], [0.19, -10.29, 7.43], [5.5, -3.44, 8.24], [8.53, -5.34, 8.92], [5.27, -3.3, 10.25], [8.32, -5.2, 10.99], [6.7, -4.19, 11.66], [1.21, -10.92, 13.02], [-0.41, -9.89, 13.72], [4.86, -3.05, 14.39], [6.34, -4.0, 15.74], [6.33, -5.91, 16.46], [8.01, -5.03, 17.26], [-1.24, -7.36, 7.43], [-2.84, -6.37, 8.24], [0.19, -8.27, 8.92], [-3.07, -6.22, 10.25], [-0.02, -8.13, 10.99], [-1.64, -7.11, 11.66], [-0.22, -7.99, 13.02], [-1.88, -6.98, 13.68], [-3.48, -5.98, 14.36], [-2.12, -6.97, 15.7], [4.64, -3.03, 16.46], [-0.73, -7.86, 17.21], [-1.74, -3.16, 30.99], [6.44, -7.71, 28.74], [-3.49, -3.5, 27.47], [-1.76, -3.18, 26.19], [6.42, -7.74, 23.93], [-1.77, -3.16, 21.61], [-3.49, -3.51, 20.32], [6.41, -7.71, 19.07], [1.17, -4.13, 30.99], [-0.0, -2.84, 28.74], [-0.57, -4.47, 27.47], [1.16, -4.15, 26.19], [-0.02, -2.86, 23.93], [1.15, -4.14, 21.65], [-0.55, -4.45, 20.34], [-0.01, -2.79, 19.08], [4.09, -5.11, 30.99], [2.91, -3.81, 28.74], [2.34, -5.45, 27.47], [4.08, -5.13, 26.19], [2.89, -3.84, 23.93], [4.1, -5.11, 21.67], [2.4, -5.43, 20.41], [2.94, -3.8, 19.16], [7.01, -6.08, 30.99], [5.83, -4.79, 28.74], [5.26, -6.42, 27.47], [6.99, -6.1, 26.19], [5.81, -4.81, 23.93], [6.98, -6.08, 21.65], [5.26, -6.39, 20.37], [5.77, -4.7, 19.08], [0.56, -1.2, 30.99], [8.74, -5.76, 28.74], [-1.19, -1.54, 27.47], [0.55, -1.23, 26.19], [8.72, -5.79, 23.93], [0.52, -1.23, 21.65], [-1.22, -1.52, 20.35], [8.65, -5.7, 19.15], [-3.43, -8.03, 30.99], [-4.61, -6.74, 28.74], [1.73, -2.52, 27.47], [3.46, -2.2, 26.19], [-4.63, -6.76, 23.93], [-3.45, -8.01, 21.65], [1.73, -2.52, 20.39], [-4.61, -6.8, 19.05], [-0.52, -9.01, 30.99], [-1.7, -7.71, 28.74], [4.65, -3.5, 27.47], [-0.53, -9.03, 26.19], [-1.72, -7.74, 23.93], [-0.55, -8.98, 21.69], [4.65, -3.44, 20.4], [-1.6, -7.66, 19.07], [2.4, -9.98, 30.99], [1.22, -8.69, 28.74], [0.65, -10.32, 27.47], [2.39, -10.01, 26.19], [1.2, -8.71, 23.93], [2.4, -10.01, 21.7], [0.61, -10.27, 20.44], [1.26, -8.64, 19.32], [-4.05, -5.11, 30.99], [4.14, -9.66, 28.74], [-5.79, -5.45, 27.47], [-4.06, -5.13, 26.19], [4.12, -9.69, 23.93], [-4.06, -5.13, 21.62], [-5.83, -5.48, 20.38], [4.15, -9.79, 19.07], [-1.13, -6.08, 30.99], [-2.31, -4.79, 28.74], [-2.88, -6.42, 27.47], [-1.14, -6.1, 26.19], [-2.33, -4.81, 23.93], [-1.15, -6.06, 21.63], [-2.87, -6.41, 20.33], [-2.27, -4.79, 19.05], [1.79, -7.06, 30.99], [0.61, -5.76, 28.74], [0.04, -7.4, 27.47], [1.77, -7.08, 26.19], [0.59, -5.79, 23.93], [1.79, -7.04, 21.7], [0.06, -7.33, 20.41], [0.72, -5.7, 19.08], [4.7, -8.03, 30.99], [3.52, -6.74, 28.74], [2.96, -8.37, 27.47], [4.69, -8.05, 26.19], [3.5, -6.76, 23.93], [4.72, -8.06, 21.65], [3.01, -8.4, 20.43], [3.57, -6.81, 19.14]], "largest_force_eV_per_A": 0.051}, "run_times": ["structure search with the learned potential PET-MAD and D3 (216 atoms): 273 s on 16 vCPUs (AMD EPYC).", "r²SCAN+rVV10 relaxation of a slab in our DFT code, 5 runs (96 to 216 atoms): 70 to 661 s each on 16 vCPUs (AMD EPYC).", "r²SCAN+rVV10 single point of a slab in our DFT code, 5 runs (96 to 216 atoms): 40 to 514 s each on 16 vCPUs (AMD EPYC)."]}